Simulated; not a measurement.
{"material": "Sn(100) on LaGaO₃(010) (orthorhombic perovskite structure)", "family": "metal films on oxides and halides", "design": {"metal": "Sn(100)", "substrate": "LaGaO3(010)"}, "interface": "Sn(100) on LaGaO₃(010) (orthorhombic perovskite structure)", "metal_structure": "β-tin", "model": "A clean film on a clean face, at 0 K. It is strained to a common cell with at least six of its atoms to a layer, and never to a smaller one or a multiple of that, even where the two lattices match, so it usually meets the face at many different sites. The work of adhesion is the work to part them, or twice the metal's surface energy if that is less. The contact angle follows from it by the Young–Dupré equation.", "method": "r²SCAN+rVV10 with PAW at 450 eV, in the DFT code. The learned potential PET-MAD searched for the face's reconstruction and the film's placing, and DFT relaxed the lowest that it found, with the ceramic's lower half held and the film's outer layers rigid. There is no dipole correction. The ceramic's surface energy is that of the lowest reconstruction that PET-MAD found in short searches of the face's smallest cell and of larger ones, by r²SCAN+rVV10, with its own PAW datasets and a smooth cutoff centred on 540 eV. It was relaxed on the slab's top, and the underside's share was taken off, so that the value is for a slab with it on both faces. A longer search might lower it. Each material's crystal, the ceramic's surface energy, the metal's and an insulator's band edges were calculated once beforehand, and aren't among this design's timed runs. The crystals and edges are from the DFT code, and a surface energy whose method isn't given above is from the DFT code.", "check_against_measurements": {"summary": "The work of adhesion was compared with published wetting, mostly read at second hand (Harding 1970, Ogino 1973, Li 1992, Gladkikh 2015, and others). Nearly all is of liquid drops, whose works were divided by 0.78, the median ratio of the liquids' measured tensions to the calculated surface energies. On 46 pairs, changes were 0.73 J/m² off, against 0.84 for predicting none, but changes of substrate alone were no better than predicting none, and Fe, Co and Ni on silica came out about 1 J/m² too low. So the least change is supported only for a change of metal. A single contact angle, fitted to all pairs, does better, at 0.60. Pairs that reacted in the laboratory were left out, though some are allowed here, such as Ti on MgO. The angle was not scored, and the height and the barrier are unchecked. Three pairs that were found later, on Y₂O₃ and BaTiO₃, were missed by 0.4 to 0.6 J/m², and leave those figures nearly as they are. Only 16 of the listed crystals were compared, so the rest are unchecked, as are films of Sb, Bi and compounds.", "properties": {"work of adhesion": {"bar": "missed, with an error in a change of 0.73 J/m² where at most 0.45 was allowed, and 73% of signs right where 80% were needed", "least_change_taken_as_resolved": "0.8 J/m²"}}, "failed": {"a work of adhesion's change between two substrates": "an error in a change of 0.68 J/m², against a bar of 0.45 and 0.60 for predicting no change"}}, "warnings": ["This face is polar, so half of its outermost plane was moved to the slab's other side. A real one may be compensated otherwise."], "caution": "Some of these results are doubtful; see the notes after them.", "work_of_adhesion_J_per_m2": null, "work_to_part_J_per_m2": null, "work_to_part_before_sides_relax_J_per_m2": null, "work_to_part_by_PET_MAD_J_per_m2": null, "given_back_as_sides_relax_J_per_m2": null, "contact_angle_degrees": null, "metal_surface_energy_J_per_m2": 0.59, "ceramic_surface_energy_mean_of_both_faces_J_per_m2": 1.6, "first_layer_above_highest_ceramic_atom_angstrom": 1.95, "first_layer_to_nearest_ceramic_atom": {"Sn–Ga": {"least_angstrom": 2.6, "mean_angstrom": 3.07, "film_atoms": 10, "film_atoms_near_the_least": 3, "near_means_within_angstrom": 0.35}, "Sn–O": {"least_angstrom": 2.06, "mean_angstrom": 2.89, "film_atoms": 10, "film_atoms_near_the_least": 5, "near_means_within_angstrom": 0.35}, "Sn–La": {"least_angstrom": 3.49, "mean_angstrom": 4.27, "film_atoms": 10, "film_atoms_near_the_least": 2, "near_means_within_angstrom": 0.35}}, "in_the_top_angstrom_of_a_cell_of_the_bare_face": "2 O and 1 Ga, for the reconstruction under the film", "area_angstrom2": 90.6, "film_principal_strains": [0.0423, -0.0613], "angle_as_laid_between_film_shortest_in_plane_bond_and_face_shortest_repeat_degrees": 16.6, "k_mesh": [5, 2, 1], "electron_barrier_with_HSE06_edges_eV": null, "ceramic_HSE06_gap_on_its_mesh_eV": 5.53, "barrier_range_over_the_middle_atoms_eV": null, "barrier_definition": "The bulk's HSE06 conduction edge, lined up on the electrostatic potential at the slab's middle atoms, less the slab's r²SCAN+rVV10 Fermi level. The range is the span of those atoms' line-ups. That span is between single sites of a thin, relaxed slab, and isn't the mean's error. In 173 test designs the innermost atoms alone moved the mean by at most about 0.25 eV.", "bulk_HSE06_and_r2SCAN_edges_seconds_on_16_CPUs": 175, "crystals": ["LaGaO₃ is indexed in Pnma, with a = 5.481 Å, b = 7.755 Å, c = 5.508 Å, as DFT relaxed it. It started from the Crystallography Open Database's entry 1526869, which PET-MAD relaxed first."], "structure_relaxed_by_PET_MAD": {"cell_angstrom": [[-5.508, 0.0, 0.0], [0.0, -16.443, 0.0], [0.0, 0.0, 38.101]], "elements": ["Ga", "Ga", "Ga", "O", "O", "O", "O", "O", "O", "La", "La", "La", "La", "La", "La", "O", "O", "O", "O", "O", "O", "O", "O", "O", "O", "O", "O", "Ga", "Ga", "Ga", "Ga", "Ga", "Ga", "O", "O", "O", "O", "O", "O", "La", "La", "La", "La", "La", "La", "O", "O", "O", "O", "O", "O", "O", "O", "O", "O", "O", "O", "Ga", "Ga", "Ga", "Ga", "Ga", "Ga", "O", "O", "O", "O", "O", "O", "La", "La", "La", "La", "La", "La", "O", "O", "O", "O", "O", "O", "O", "O", "O", "O", "O", "O", "Ga", "Ga", "Ga", "Ga", "Ga", "Ga", "O", "O", "O", "O", "O", "O", "La", "La", "La", "La", "La", "La", "O", "O", "O", "O", "O", "O", "O", "O", "O", "O", "O", "O", "Ga", "Ga", "Ga", "Sn", "Sn", "Sn", "Sn", "Sn", "Sn", "Sn", "Sn", "Sn", "Sn", "Sn", "Sn", "Sn", "Sn", "Sn", "Sn", "Sn", "Sn", "Sn", "Sn", "Sn", "Sn", "Sn", "Sn", "Sn", "Sn", "Sn", "Sn", "Sn", "Sn", "Sn", "Sn", "Sn", "Sn", "Sn", "Sn", "Sn", "Sn", "Sn", "Sn"], "positions_angstrom": [[-3.056, -7.952, 5.793], [-3.056, -2.47, 5.793], [-3.056, -13.433, 5.793], [-4.305, -9.14, 6.017], [-4.305, -3.659, 6.017], [-4.305, -14.622, 6.017], [-2.626, -6.322, 5.5], [-2.626, -0.841, 5.5], [-2.626, -11.803, 5.5], [-2.765, -10.763, 7.557], [-2.765, -5.282, 7.557], [-2.765, -16.244, 7.557], [-0.005, -8.082, 7.788], [-0.005, -2.601, 7.788], [-0.005, -13.563, 7.788], [-0.364, -5.63, 7.71], [-0.364, -0.149, 7.71], [-0.364, -11.111, 7.71], [-2.316, -8.26, 7.572], [-2.316, -2.779, 7.572], [-2.316, -13.741, 7.572], [-3.9, -6.669, 9.303], [-3.9, -1.188, 9.303], [-3.9, -12.15, 9.303], [-4.266, -9.396, 9.35], [-4.266, -3.915, 9.35], [-4.266, -14.877, 9.35], [-2.745, -8.2, 9.644], [-2.745, -2.719, 9.644], [-2.745, -13.682, 9.644], [-5.502, -10.956, 9.578], [-5.502, -5.475, 9.578], [-5.502, -16.438, 9.578], [-1.515, -9.705, 9.857], [-1.515, -4.224, 9.857], [-1.515, -15.186, 9.857], [-1.212, -7.02, 9.954], [-1.212, -1.539, 9.954], [-1.212, -12.501, 9.954], [-2.72, -5.584, 11.526], [-2.72, -0.103, 11.526], [-2.72, -11.066, 11.526], [-0.019, -8.338, 11.596], [-0.019, -2.857, 11.596], [-0.019, -13.819, 11.596], [-5.131, -10.913, 11.536], [-5.131, -5.432, 11.536], [-5.131, -16.394, 11.536], [-3.13, -8.176, 11.57], [-3.13, -2.695, 11.57], [-3.13, -13.657, 11.57], [-1.256, -6.974, 13.217], [-1.256, -1.493, 13.217], [-1.256, -12.455, 13.217], [-1.498, -9.715, 13.217], [-1.498, -4.234, 13.217], [-1.498, -15.196, 13.217], [0.0, -10.962, 13.499], [0.0, -5.481, 13.499], [0.0, 0.0, 13.499], [-2.754, -8.222, 13.499], [-2.754, -2.74, 13.499], [-2.754, -13.703, 13.499], [-4.244, -9.482, 13.817], [-4.25, -4.008, 13.791], [-4.241, -14.957, 13.798], [-4.017, -6.75, 13.798], [-4.021, -1.264, 13.782], [-4.032, -12.219, 13.803], [-2.806, -10.835, 15.457], [-2.782, -5.385, 15.438], [-2.784, -16.334, 15.401], [-5.462, -8.107, 15.484], [-5.475, -2.644, 15.428], [-5.477, -13.584, 15.446], [-0.375, -5.556, 15.47], [-0.382, -0.024, 15.412], [-0.402, -10.999, 15.482], [-2.364, -8.301, 15.531], [-2.384, -2.825, 15.462], [-2.382, -13.721, 15.471], [-3.943, -6.685, 17.089], [-4.01, -1.235, 17.037], [-4.013, -12.189, 17.098], [-4.304, -9.458, 17.162], [-4.298, -3.968, 17.115], [-4.247, -14.978, 17.103], [-2.783, -8.24, 17.52], [-2.754, -2.786, 17.411], [-2.781, -13.691, 17.414], [-5.497, -10.958, 17.409], [-5.46, -5.514, 17.408], [-5.504, -0.012, 17.311], [-1.513, -9.787, 17.887], [-1.502, -4.311, 17.748], [-1.476, -15.197, 17.651], [-1.147, -7.032, 17.829], [-1.221, -1.503, 17.605], [-1.204, -12.475, 17.776], [-2.571, -5.676, 19.469], [-2.742, -0.149, 19.174], [-2.6, -11.252, 19.508], [-0.053, -8.399, 19.522], [0.033, -2.814, 19.269], [-0.03, -13.908, 19.323], [-4.965, -10.999, 19.505], [-4.936, -5.405, 19.436], [-5.133, -16.433, 19.347], [-3.235, -8.075, 19.386], [-3.113, -2.533, 19.289], [-3.21, -13.66, 19.31], [-6.612, -6.87, 21.188], [-5.628, -1.756, 21.418], [-6.564, -12.686, 21.16], [-1.276, -9.894, 21.234], [-1.238, -4.126, 21.044], [-1.599, -15.692, 21.06], [0.085, -11.195, 21.34], [0.107, -5.443, 21.278], [0.109, 0.047, 21.314], [-7.107, -13.074, 23.232], [-5.778, -15.668, 24.407], [-6.46, -19.454, 22.816], [-7.136, -23.166, 23.349], [-7.16, -26.169, 23.376], [-3.12, -15.539, 22.601], [-3.339, -18.177, 24.012], [-4.09, -21.26, 23.542], [-4.39, -24.691, 23.714], [-4.139, -27.912, 23.624], [-4.466, -11.521, 26.643], [-4.339, -14.671, 26.728], [-4.66, -18.229, 26.711], [-4.542, -21.49, 26.599], [-4.474, -24.74, 26.613], [-7.214, -12.947, 26.695], [-7.442, -16.419, 26.699], [-7.364, -19.655, 26.653], [-7.265, -22.891, 26.708], [-7.228, -26.142, 26.718], [-7.262, -13.526, 29.667], [-7.262, -16.815, 29.667], [-7.262, -20.104, 29.667], [-7.262, -23.392, 29.667], [-7.262, -26.681, 29.667], [-4.508, -14.348, 29.667], [-4.508, -17.637, 29.667], [-4.508, -20.926, 29.667], [-4.508, -24.214, 29.667], [-4.508, -27.503, 29.667], [-4.508, -11.882, 32.601], [-4.508, -15.171, 32.601], [-4.508, -18.459, 32.601], [-4.508, -21.748, 32.601], [-4.508, -25.036, 32.601], [-7.262, -12.704, 32.601], [-7.262, -15.993, 32.601], [-7.262, -19.281, 32.601], [-7.262, -22.57, 32.601], [-7.262, -25.859, 32.601]]}, "structure_relaxed_by_DFT": {"cell_angstrom": [[-5.508, 0.0, 0.0], [0.0, -16.443, 0.0], [0.0, 0.0, 38.101]], "elements": ["Ga", "Ga", "Ga", "O", "O", "O", "O", "O", "O", "La", "La", "La", "La", "La", "La", "O", "O", "O", "O", "O", "O", "O", "O", "O", "O", "O", "O", "Ga", "Ga", "Ga", "Ga", "Ga", "Ga", "O", "O", "O", "O", "O", "O", "La", "La", "La", "La", "La", "La", "O", "O", "O", "O", "O", "O", "O", "O", "O", "O", "O", "O", "Ga", "Ga", "Ga", "Ga", "Ga", "Ga", "O", "O", "O", "O", "O", "O", "La", "La", "La", "La", "La", "La", "O", "O", "O", "O", "O", "O", "O", "O", "O", "O", "O", "O", "Ga", "Ga", "Ga", "Ga", "Ga", "Ga", "O", "O", "O", "O", "O", "O", "La", "La", "La", "La", "La", "La", "O", "O", "O", "O", "O", "O", "O", "O", "O", "O", "O", "O", "Ga", "Ga", "Ga", "Sn", "Sn", "Sn", "Sn", "Sn", "Sn", "Sn", "Sn", "Sn", "Sn", "Sn", "Sn", "Sn", "Sn", "Sn", "Sn", "Sn", "Sn", "Sn", "Sn", "Sn", "Sn", "Sn", "Sn", "Sn", "Sn", "Sn", "Sn", "Sn", "Sn", "Sn", "Sn", "Sn", "Sn", "Sn", "Sn", "Sn", "Sn", "Sn", "Sn"], "positions_angstrom": [[-3.056, -7.952, 5.793], [-3.056, -2.47, 5.793], [-3.056, -13.433, 5.793], [-4.305, -9.14, 6.017], [-4.305, -3.659, 6.017], [-4.305, -14.622, 6.017], [-2.626, -6.322, 5.5], [-2.626, -0.841, 5.5], [-2.626, -11.803, 5.5], [-2.765, -10.763, 7.557], [-2.765, -5.282, 7.557], [-2.765, -16.244, 7.557], [-0.005, -8.082, 7.788], [-0.005, -2.601, 7.788], [-0.005, -13.563, 7.788], [-0.364, -5.63, 7.71], [-0.364, -0.149, 7.71], [-0.364, -11.111, 7.71], [-2.316, -8.26, 7.572], [-2.316, -2.779, 7.572], [-2.316, -13.741, 7.572], [-3.9, -6.669, 9.303], [-3.9, -1.188, 9.303], [-3.9, -12.15, 9.303], [-4.266, -9.396, 9.35], [-4.266, -3.915, 9.35], [-4.266, -14.877, 9.35], [-2.745, -8.2, 9.644], [-2.745, -2.719, 9.644], [-2.745, -13.682, 9.644], [-5.502, -10.956, 9.578], [-5.502, -5.475, 9.578], [-5.502, -16.438, 9.578], [-1.515, -9.705, 9.857], [-1.515, -4.224, 9.857], [-1.515, -15.186, 9.857], [-1.212, -7.02, 9.954], [-1.212, -1.539, 9.954], [-1.212, -12.501, 9.954], [-2.72, -5.584, 11.526], [-2.72, -0.103, 11.526], [-2.72, -11.066, 11.526], [-0.019, -8.338, 11.596], [-0.019, -2.857, 11.596], [-0.019, -13.819, 11.596], [-5.131, -10.913, 11.536], [-5.131, -5.432, 11.536], [-5.131, -16.394, 11.536], [-3.13, -8.176, 11.57], [-3.13, -2.695, 11.57], [-3.13, -13.657, 11.57], [-1.256, -6.974, 13.217], [-1.256, -1.493, 13.217], [-1.256, -12.455, 13.217], [-1.498, -9.715, 13.217], [-1.498, -4.234, 13.217], [-1.498, -15.196, 13.217], [0.0, -10.962, 13.499], [0.0, -5.481, 13.499], [0.0, 0.0, 13.499], [-2.754, -8.222, 13.499], [-2.754, -2.74, 13.499], [-2.754, -13.703, 13.499], [-4.252, -9.471, 13.789], [-4.254, -3.999, 13.767], [-4.25, -14.949, 13.774], [-4.014, -6.739, 13.776], [-4.016, -1.256, 13.762], [-4.024, -12.21, 13.776], [-2.796, -10.841, 15.438], [-2.778, -5.395, 15.428], [-2.781, -16.338, 15.386], [-5.478, -8.115, 15.463], [-5.488, -2.656, 15.414], [-5.492, -13.589, 15.432], [-0.384, -5.535, 15.446], [-0.39, -0.027, 15.397], [-0.409, -10.993, 15.451], [-2.367, -8.284, 15.491], [-2.384, -2.829, 15.438], [-2.382, -13.728, 15.448], [-3.978, -6.701, 17.048], [-4.017, -1.247, 16.998], [-4.029, -12.195, 17.032], [-4.29, -9.467, 17.098], [-4.286, -3.98, 17.084], [-4.255, -14.983, 17.062], [-2.794, -8.239, 17.478], [-2.765, -2.784, 17.383], [-2.804, -13.689, 17.391], [-5.495, -10.959, 17.384], [-5.469, -5.505, 17.384], [-5.507, -0.016, 17.295], [-1.511, -9.771, 17.81], [-1.498, -4.295, 17.711], [-1.497, -15.205, 17.614], [-1.191, -7.012, 17.759], [-1.237, -1.512, 17.565], [-1.231, -12.469, 17.724], [-2.598, -5.65, 19.413], [-2.749, -0.163, 19.127], [-2.619, -11.202, 19.435], [-0.056, -8.352, 19.448], [0.02, -2.797, 19.244], [-0.073, -13.906, 19.294], [-4.981, -10.969, 19.398], [-4.959, -5.434, 19.384], [-5.137, -16.476, 19.282], [-3.243, -8.101, 19.342], [-3.133, -2.546, 19.266], [-3.249, -13.632, 19.269], [-6.663, -6.856, 21.088], [-5.801, -1.701, 21.362], [-6.612, -12.622, 21.052], [-1.27, -9.837, 21.142], [-1.265, -4.111, 20.959], [-1.557, -15.522, 20.891], [0.058, -11.168, 21.221], [0.06, -5.44, 21.232], [0.081, 0.076, 21.271], [-7.048, -12.982, 23.242], [-5.715, -15.66, 24.22], [-6.56, -19.446, 22.773], [-7.215, -23.142, 23.31], [-7.099, -26.106, 23.309], [-3.15, -15.22, 22.302], [-3.288, -17.744, 23.891], [-3.932, -21.018, 23.293], [-4.375, -24.61, 23.407], [-4.075, -27.766, 23.418], [-4.38, -11.49, 26.369], [-4.245, -14.591, 26.452], [-4.664, -18.32, 26.474], [-4.477, -21.497, 26.195], [-4.364, -24.694, 26.341], [-7.14, -12.902, 26.457], [-7.408, -16.473, 26.437], [-7.321, -19.749, 26.451], [-7.185, -22.914, 26.463], [-7.131, -26.152, 26.472], [-7.183, -13.527, 29.411], [-7.183, -16.816, 29.411], [-7.183, -20.104, 29.411], [-7.183, -23.393, 29.411], [-7.183, -26.682, 29.411], [-4.43, -14.35, 29.411], [-4.43, -17.638, 29.411], [-4.43, -20.927, 29.411], [-4.43, -24.215, 29.411], [-4.43, -27.504, 29.411], [-4.43, -11.883, 32.344], [-4.43, -15.172, 32.344], [-4.43, -18.46, 32.344], [-4.43, -21.749, 32.344], [-4.43, -25.037, 32.344], [-7.183, -12.705, 32.344], [-7.183, -15.994, 32.344], [-7.183, -19.282, 32.344], [-7.183, -22.571, 32.344], [-7.183, -25.86, 32.344]]}, "notes_on_the_results": {"warnings": ["The first layer's atoms have moved sideways against one another by 0.8 Å in rms, so that layer has turned or rearranged under the rest of the film, and the results are for that structure.", "The first layer has been pulled out of shape. For 1 of its 10 Sn, the nearest atom of the film's other layers is 4.34 Å away, against 3.05 Å as it was laid. Parting the film just behind that layer wasn't calculated.", "The film wasn't laid on the reconstruction whose surface energy is given, but on a costlier one. On the lower one its height, its structure and any barrier could differ a good deal."], "why_null": "Values of work_of_adhesion_J_per_m2, work_to_part_J_per_m2, work_to_part_before_sides_relax_J_per_m2, work_to_part_by_PET_MAD_J_per_m2, given_back_as_sides_relax_J_per_m2, contact_angle_degrees, electron_barrier_with_HSE06_edges_eV and barrier_range_over_the_middle_atoms_eV that aren't known to be sound are left out."}, "run_times": ["search of a film's placings with PET-MAD (160 atoms): 132 s on 16 vCPUs (Intel Xeon).", "r²SCAN+rVV10 relaxation of a slab, 6 runs (40 to 160 atoms): 54 to 2,539 s each on 16 vCPUs (AMD EPYC).", "r²SCAN+rVV10 levels of a slab (160 atoms): 337 s on 16 vCPUs (Intel Xeon)."]}